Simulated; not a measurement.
{"material": "GaN with Gd on 33.3% of the cation sites, as a (0001) film at +3% biaxial strain", "series": ["GaN with 16 X on cation sites, in a cell of 48 formula units, as a film at +3% strain: the element X changes", "GaN with n Gd on cation sites, in a cell of 48 formula units, as a film at +3% strain: the number n changes", "GaN with 16 Gd on cation sites, in a cell of 48 formula units, as a film: the strain changes"], "method": "Plane-wave PAW DFT in our DFT code, with static nuclei, in a neutral periodic cell of 48 formula units, Ga32Gd16N48. Structures were searched with the learned potential PET-MAD, which also proposed the steps, and relaxed on r²SCAN+rVV10's forces at the k-point (¼, ¼, ¼). Values in r²SCAN, PBEsol and LDA are each relaxed again in that functional, on its own lattice, and HSE06's are single points on the r²SCAN+rVV10 structures. Energies, gaps and charges are taken on four k-points that include Γ, after a search for lower electronic states, which also tries spin in the main method, and in the others if the gap is narrow. A gap is between the last filled and the first empty level there, a defect's included. The smooth cutoff is centred at 570 eV, or 510 eV in HSE06. The film is a bulk cell with no surfaces, whose plane is held at this strain from the same composition's stress-free wurtzite phase (positive is tensile). Its height is free. The cations are in one fixed quasi-random arrangement. The 4f shell of Gd is held in the core. Coordinations are Hoppe's effective ones, with their weighted bond lengths. The dopants' and vacancies' sites aren't searched again in the reversed state, so it can differ in energy. Uniform reversal is a climbing elastic band on which the columns of atoms along c are held in step. The atoms are otherwise free. A barrier is its top over the starting state. That top wasn't tested for a second unstable direction, so a lower way may lie beside it. The polarisation is half the charge that a reversal moves along c, by Berry phases. Those phases, and the images' and the reversed state's energies, are at (¼, ¼, ¼). The steepest slope is the field along c at which the band's own path would run downhill throughout. Nothing is relaxed in a field, so it only estimates the intrinsic coercive field. Real films switch by nuclei and moving walls, at lower fields. The free path holds no atoms, and its barrier depends on the cell's size. It was searched with PET-MAD, on which its way between the saddles rests. The other methods have only the saddle that is highest in the main one.", "known_errors": ["The checks against measurements give mean differences, for r²SCAN+rVV10 unless another method is named. Our marks were set beforehand. A value's is in brackets, and changes between compositions or stresses have to be within 50% of their size, with 80% going the right way.", "The polarisation, against the remanent one of AlScN, AlBN, AlYN, AlGdN, GaScN and ZnMgO films: 7% off on 15 values (mark 10%); the changes are 37% off; 6 of 6 go the right way. This met our marks.", "The steepest slope of a uniform reversal's energy against its polarisation, in stress-free cells, against alloy films' coercive fields: 4.0 times as large on 9 values (mark 50%). This missed our marks. In clamped AlScN it's 6 times. Films switch by nuclei and moving walls.", "That slope's relative changes, against those of coercive fields: the changes are 39% off; 12 of 14 go the right way. This met our marks.", "Barriers have no measured values. Other dopants weren't checked, nor the effects of vacancies.", "VASP's r²SCAN+rVV10 differs by 1% on 6 barriers (of 228 meV per formula unit on average).", "In undoped crystals, on 24 barriers (of 409 meV per formula unit on average), the differences from the RPA are 3% for r²SCAN+rVV10, 4% for r²SCAN, 8% for PBEsol, 4% for LDA and 2% for HSE06.", "The free path is searched twice, the second time harder, and the lower sound one is kept. ", "Our DFT code warns that the Berry phases' mesh is coarse, but 2×2×4 k-points changed 7 polarisations by 0.2% at most.", "Another quasi-random arrangement of the dopants changed 12 uniform barriers by 4% on average, and 19 meV per formula unit at most."], "starting_state": {"r²SCAN+rVV10": {"a_A": 3.506, "c_A": 5.196, "c_over_a": 1.482, "mean_u": 0.4012, "least_and_most_buckling_of_a_column_A": [0.19, 0.67], "volume_per_cation_site_A3": 27.66, "by_element": {"Ga": {"coordination": 3.9, "bond_A": 1.996, "bader_charge_e": 1.6}, "Gd": {"coordination": 4.2, "bond_A": 2.294, "bader_charge_e": 1.9}, "N": {"coordination": 3.5, "bond_A": 2.048, "bader_charge_e": -1.7}}, "mean_stress_in_the_plane_GPa": 6.6}, "gap_eV": {"r²SCAN+rVV10": 1.84, "HSE06": 2.6}}, "uniform_reversal": {"by the layered hexagonal structure": {"motion": "Each buckled layer flattens, and buckles the other way.", "barrier_meV_per_formula_unit": {"r²SCAN+rVV10": 249.3, "r²SCAN": 249.8, "PBEsol": 226.9, "LDA": 237.5, "HSE06": 257.3}, "polarisation_uC_per_cm2": {"r²SCAN+rVV10": 93.0, "r²SCAN": 93.3, "PBEsol": 92.5, "LDA": 93.9}, "steepest_slope_as_a_field_there_and_back_MV_per_cm": {"r²SCAN+rVV10": [23.4, 23.7], "r²SCAN": [23.6, 24.0], "PBEsol": [21.3, 21.5], "LDA": [22.5, 22.7]}, "reversed_state's_energy_meV_per_formula_unit": {"r²SCAN+rVV10": -0.4, "r²SCAN": -0.2, "PBEsol": -0.3, "LDA": -0.4}, "r²SCAN+rVV10": {"anions'_mean_travel_against_the_cations_A": 1.027, "effective_charge_of_an_anion_over_that_travel_e": -3.13, "images": {"charge_switched_uC_per_cm2": [0.0, 4.2, 14.0, 30.1, 49.4, 70.8, 93.7, 116.5, 137.8, 156.9, 172.6, 182.1, 186.1], "energy_meV_per_formula_unit": [0.0, 7.6, 38.1, 100.5, 173.2, 228.6, 249.1, 228.8, 173.2, 100.8, 39.0, 7.5, -0.4], "largest_force_left_eV_per_A": 0.03}}, "top": {"r²SCAN+rVV10": {"a_A": 3.506, "c_A": 5.002, "c_over_a": 1.427, "mean_u": 0.501, "least_and_most_buckling_of_a_column_A": [-0.03, 0.04], "volume_per_cation_site_A3": 26.63, "by_element": {"Ga": {"coordination": 3.4, "bond_A": 1.952, "bader_charge_e": 1.61}, "Gd": {"coordination": 4.4, "bond_A": 2.277, "bader_charge_e": 1.89}, "N": {"coordination": 3.1, "bond_A": 2.004, "bader_charge_e": -1.71}}, "mean_stress_in_the_plane_GPa": -2.9}, "gap_eV": {"r²SCAN+rVV10": 1.5, "HSE06": 2.25}}}}, "lowest_free_path_found": {"search": "PET-MAD relaxed 10 paths, towards 1 reversed state. The one that was kept, by its r²SCAN+rVV10 top, began as the route by the layered hexagonal structure, taken by single columns. It has 15 high summits in PET-MAD, of which r²SCAN+rVV10 refined 2.", "barrier_meV_per_formula_unit": {"r²SCAN+rVV10": 48.0, "r²SCAN": 44.3, "PBEsol": 45.4, "LDA": 48.9, "HSE06": 41.8}, "r²SCAN+rVV10": {"barrier_eV_per_cell": 2.3, "barrier_over_the_lowest_uniform_one": 0.19, "columns_at_the_top": {"under a fifth of the way": 9, "on their way": 2, "over four fifths of the way": 13}}, "top": {"r²SCAN+rVV10": {"a_A": 3.506, "c_A": 5.254, "c_over_a": 1.498, "mean_u": 0.5175, "least_and_most_buckling_of_a_column_A": [-0.7, 0.67], "volume_per_cation_site_A3": 27.97, "by_element": {"Ga": {"coordination": 3.9, "bond_A": 1.988, "bader_charge_e": 1.6}, "Gd": {"coordination": 4.2, "bond_A": 2.302, "bader_charge_e": 1.91}, "N": {"coordination": 3.4, "bond_A": 2.04, "bader_charge_e": -1.7}}, "mean_stress_in_the_plane_GPa": 5.9}, "gap_eV": {"r²SCAN+rVV10": 1.63, "HSE06": 2.37}}}, "changes": {"from": "GaN with Gd on 33.3% of the cation sites, as a (0001) film at 0% biaxial strain", "the barrier to uniform reversal by the layered hexagonal structure, in meV per formula unit": {"r²SCAN+rVV10": -104.1, "r²SCAN": -94.1, "PBEsol": -103.5, "LDA": -111.9, "HSE06": -95.2, "methods_agree_on_the_sign": "yes"}, "the barrier on the lowest free path found, in meV per formula unit": {"r²SCAN+rVV10": -1.7, "r²SCAN": 0.3, "PBEsol": -2.4, "LDA": -4.2, "HSE06": 3.0, "methods_agree_on_the_sign": "no"}, "the polarisation that reverses by the layered hexagonal structure, in μC/cm²": {"r²SCAN+rVV10": -14.7, "r²SCAN": -14.0, "PBEsol": -15.0, "LDA": -15.6, "methods_agree_on_the_sign": "yes"}}, "r²SCAN+rVV10_structure_at_the_top_by_the_layered_hexagonal_structure": {"cell_A": [[10.519, 0.0, 0.0], [0.0, 12.146, 0.0], [0.0, 0.0, 10.004]], "fractional_positions": {"Ga": "0.0005 0.0317 0.9787; 0.1609 0.2537 0.9691; 0.9975 0.1582 0.2568; 0.9907 0.0042 0.4702; 0.1559 0.2509 0.4794; 0.9893 0.1719 0.6935; 0.1497 0.4157 0.7088; 0.9950 0.6817 0.2201; 0.1495 0.9261 0.2323; 0.9841 0.5006 0.4744; 0.9896 0.6711 0.7172; 0.1555 0.9266 0.7199; 0.3316 0.1641 0.2308; 0.4997 0.3999 0.2437; 0.5101 0.2427 0.4811; 0.3368 0.4924 0.9726; 0.5063 0.7292 0.9508; 0.5121 0.9228 0.2258; 0.5143 0.7475 0.4971; 0.5120 0.9055 0.7251; 0.8378 0.2528 0.9782; 0.6722 0.1552 0.2455; 0.6752 0.9937 0.4915; 0.8277 0.2457 0.4731; 0.6798 0.1638 0.7185; 0.8377 0.4149 0.7092; 0.6605 0.4966 0.9786; 0.8365 0.9253 0.2314; 0.6737 0.4972 0.4763; 0.8280 0.7529 0.4836; 0.6853 0.6661 0.7158; 0.8448 0.9251 0.7149", "Gd": "0.1577 0.4058 0.2262; 0.9952 0.4959 0.9590; 0.1617 0.7659 0.9730; 0.1512 0.7554 0.4711; 0.3361 0.9963 0.9829; 0.5068 0.2520 0.9933; 0.3442 0.0000 0.4708; 0.3237 0.1712 0.7243; 0.5170 0.4151 0.7240; 0.3413 0.6666 0.2201; 0.3346 0.4861 0.4759; 0.3313 0.6668 0.7247; 0.6740 0.0010 0.9633; 0.8257 0.4090 0.2336; 0.8267 0.7630 0.9622; 0.6697 0.6696 0.2345", "N": "0.9889 0.0044 0.2418; 0.1640 0.2214 0.2502; 0.9926 0.1654 0.4793; 0.1354 0.4123 0.4636; 0.0028 0.0113 0.7084; 0.1367 0.2611 0.7008; 0.9996 0.1878 0.9727; 0.1835 0.4089 0.9773; 0.9906 0.5286 0.2166; 0.1530 0.7622 0.2236; 0.9725 0.6566 0.4960; 0.1492 0.9352 0.4465; 0.9953 0.5009 0.7205; 0.1455 0.7676 0.7193; 0.9966 0.6714 0.9443; 0.1431 0.9450 0.0065; 0.3507 0.0034 0.2284; 0.5004 0.2386 0.2343; 0.3357 0.1879 0.4860; 0.5254 0.3999 0.4883; 0.3282 0.9810 0.7241; 0.5239 0.2333 0.7379; 0.3130 0.1762 0.9686; 0.5001 0.4300 0.9713; 0.3467 0.4794 0.2388; 0.5031 0.7738 0.2300; 0.3496 0.6750 0.4776; 0.5275 0.9046 0.5106; 0.3129 0.4829 0.7123; 0.5263 0.7410 0.7194; 0.3424 0.6522 0.9714; 0.5052 0.8828 0.9423; 0.6712 0.9959 0.2339; 0.8347 0.2270 0.2562; 0.6648 0.1552 0.4661; 0.8316 0.4126 0.4731; 0.6793 0.0041 0.7220; 0.8297 0.2525 0.6961; 0.6931 0.1740 0.9987; 0.8088 0.4070 0.9715; 0.6429 0.4873 0.2461; 0.8486 0.7709 0.2270; 0.6723 0.6644 0.4734; 0.8363 0.9153 0.4918; 0.6966 0.5119 0.7085; 0.8330 0.7601 0.7206; 0.6578 0.6498 0.9776; 0.8630 0.9406 0.9561"}}, "run_times": ["one route's r²SCAN+rVV10 relaxations and elastic bands in our DFT code, with starts and steps from PET-MAD (96 atoms): 1,205 s on 8 vCPUs (AMD EPYC 9755).", "a search for paths with PET-MAD, and its r²SCAN+rVV10 saddles in our DFT code, 2 runs (96 atoms): 1,975 to 6,942 s each on 16 vCPUs (Intel Xeon 6975P-C, Intel Xeon Platinum 8488C).", "r²SCAN+rVV10 single points in our DFT code, with a search for lower electronic states and Bader charges (96 atoms): 655 s on 8 vCPUs (AMD EPYC 9755).", "the phases, bands and saddle relaxed again in r²SCAN, in our DFT code, with steps from PET-MAD (96 atoms): 1,290 s on 8 vCPUs (AMD EPYC 9755).", "r²SCAN single points in our DFT code, with a search for lower electronic states (96 atoms): 733 s on 8 vCPUs (Intel Xeon Platinum 8124M).", "the phases, bands and saddle relaxed again in PBEsol, in our DFT code, with steps from PET-MAD (96 atoms): 1,418 s on 8 vCPUs (Intel Xeon Platinum 8124M).", "PBEsol single points in our DFT code, with a search for lower electronic states (96 atoms): 243 s on 8 vCPUs (AMD EPYC 9755).", "the phases, bands and saddle relaxed again in LDA, in our DFT code, with steps from PET-MAD (96 atoms): 729 s on 8 vCPUs (AMD EPYC 9755).", "LDA single points in our DFT code, with a search for lower electronic states (96 atoms): 209 s on 8 vCPUs (AMD EPYC 9755).", "HSE06 single points in our DFT code, with a search for lower electronic states (96 atoms): 35 s on one H100.", "r²SCAN+rVV10 single points in our DFT code, with a search for lower electronic states and Berry phases (96 atoms): 768 s on 8 vCPUs (Intel Xeon 6975P-C).", "r²SCAN single points in our DFT code, with a search for lower electronic states and Berry phases (96 atoms): 674 s on 8 vCPUs (AMD EPYC 9755).", "PBEsol single points in our DFT code, with a search for lower electronic states and Berry phases (96 atoms): 540 s on 8 vCPUs (AMD EPYC 9755).", "LDA single points in our DFT code, with a search for lower electronic states and Berry phases (96 atoms): 410 s on 8 vCPUs (AMD EPYC 9755)."]}